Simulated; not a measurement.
{"formula": "YZrCu4", "space_group": "Pmmm", "property": "optical response and colour of a metal", "method": {"name": "r²SCAN", "program": "dft", "known_error": "In our tests on 21 metals, its reflectance near 633 nm missed the measured one by 4 percentage points in the median, but by 19 to 28 in copper, TiN and AuAl₂, and in an earlier test by 38 in VN."}, "notes": ["The spectrum is that of independent particles, without local fields or spin–orbit coupling. The free electrons' damping isn't calculated, but taken as 0.1 eV. The transitions between bands are smeared by 0.1 eV, and their lifetimes, which would smooth peaks and dips, are left out.", "A reflectance is a flat surface's at normal incidence, and the colour is that of its mirror reflection in daylight. They and ε are means over polarisations. The film is free-standing and has that mean ε, and the sunlight is AM1.5G. The sphere is far smaller than the wavelength, and a value for a range is a mean over photon energy. The dip is the lowest clear local minimum from 390 to 750 nm, and its place is only rough.", "r²SCAN puts the filled d bands of Cu too high, so any transitions from them begin too low, in a true metal by some tenths of an eV.", "The lowest plasmon is taken as the first energy at which ε₁ rises through zero with an ε₂ under 2, or under 5 if that zero is sharp. The strongest peak of energy loss can lie far higher. Over 8 eV ε₁ often grazes zero, so the plasmon can be many eV wide, and another zero could have counted. Its energy hasn't been tested against measurement."], "values": {"unscreened_plasma_energy_of_free_electrons_eV": 4.59, "least_unscreened_plasma_energy_over_polarisations_eV": 4.41, "polarisation_of_plasmon_and_onset": "none, as they are those of the mean ε", "lowest_plasmon_eV": 13.2, "interband_onset_eV": null, "reflectance_percent": {"450 nm": 44, "550 nm": 63, "633 nm": 73, "650 nm": 74}, "permittivity_at_633_nm": {"ε1": -15, "ε2": 12}, "dip_in_reflectance": {"wavelength_nm": 460, "reflectance_percent": 43}, "interband_ε2": {"0.5 eV": 91, "0.75 eV": 69, "1 eV": 50, "1.25 eV": 36, "1.5 eV": 27, "2 eV": 11, "3 eV": 10, "5 eV": 5.4}, "plasmonic_quality_−ε1/ε2_at_633_nm": 1.2, "colour_CIELAB": {"L*": 83, "a*": 4, "b*": 18, "C*": 18}, "sunlight_absorbed_by_an_opaque_piece_percent": 32, "daylight_through_a_10_nm_film_percent": 38, "width_of_hyperbolic_range_eV": 0.0, "absorption_of_a_small_sphere_in_water_um2_per_um3": {"400 to 700 nm": 23, "700 to 1350 nm": 3.5}, "mean_interband_ε2_from_800_to_2500_nm": 52}, "structure": {"cell": {"a": 3.207, "b": 4.224, "c": 7.325}, "sites": [["Y", "1a", 0, 0, 0], ["Zr", "1g", 0, 0.5, 0.5], ["Cu", "2s", 0.5, 0, 0.3385], ["Cu", "2t", 0.5, 0.5, 0.1732]], "relaxed_in": "r²SCAN", "starting_structure": "a calculated one from the Alexandria database"}, "ground_state": {"method": "r²SCAN", "program": "dft", "energy_above_hull_meV_per_atom": 66, "magnetic_order": "none"}, "notes_on_the_results": {"notes": ["The free electrons' plasma energy is 4.59 eV (4.4 along a, 4.6 along b and 4.8 along c). With the transitions between bands, the lowest plasmon lies at 13.20 eV, where the mean ε₁ rises through zero and ε₂, with the free electrons' part, is 0.73.", "Up to 8 eV, the mean ε₂ of the transitions between bands has a local peak of 11 at 3.1 eV. It is already over 1 at 0.3 eV, the lowest energy that is looked at, so no onset is given. A clear window, in which it stays under 1 just above the plasmon, is looked for only where the plasmon lies under 5 eV.", "At 633 nm, depending on the polarisation, it reflects 77% along a, 70% along b and 73% along c, a contrast of 8 points by the unrounded values.", "Between 0.5 and 5 eV, a small sphere of it in water absorbs with its most prominent peak at 2.46 eV, where its cross-section for each volume is 34 μm² per μm³ and ε is −2.8 + 6.3i for the polarisation that absorbs most. By 5 eV that cross-section has risen further, to 79. The sphere's plasmon needs ε₁ near −3.5 and a small ε₂.", "From 5.85 eV to 6.51 eV, ε₁ is negative for one polarisation and positive for another, and that is the widest of several such stretches. But to count as hyperbolic it has to be larger in size than ε₂ in both, and no such range is 0.05 eV wide. Within that stretch it comes nearest at 6.28 eV, where ε is −2.3 + 4.8i along a, 0.47 + 5.8i along b and 0.48 + 5.3i along c."]}, "run_times": {"this_property": ["r²SCAN single point with independent-particle optics (6 atoms, 560 k-points, 140-point k-mesh for the optics, 93 bands, k·p interpolation between the k-points): 65 s on 4 vCPUs (AMD EPYC)."]}}